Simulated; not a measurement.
{"formula": "Mn2AuGa", "space_group": "P4/mmm", "property": "electric field gradients and quadrupole couplings", "method": {"name": "r²SCAN", "program": "dft", "known_error": "These runs use the DFT code's usual PAW data, as the ground state did."}, "notes": ["The gradients are for atoms at rest. Vzz is the tensor's principal value of largest size. A coupling is the size of eQVzz/h, for the isotope's tabulated quadrupole moment Q (Stone, IAEA, INDC(NDS)-0833, 2021).", "Spin–orbit coupling is left out, which can move the gradients at and beside Au. In our tests it moved some heavy elements' by next to nothing, and Bi's in Bi₂Se₃ by over half.", "The remaining notes are on the crystal's structure and ground state.", "r²SCAN can give a metal moments that are too large, or that the real one lacks, and can choose the wrong order.", "r²SCAN's large moments on Mn made several metals' volumes over 5% too large in our tests."], "caution": "Some of these results are doubtful; see the notes after them.", "values": {"sites": {"Mn": {"Vzz_1e21_V_per_m2": -1.52, "asymmetry": 0.21, "isotope": "55Mn", "quadrupole_coupling_size_MHz": 12.1, "highest_NQR_line_MHz": 3.6}, "Au": {"Vzz_1e21_V_per_m2": 2.84, "asymmetry": 0.18, "Vzz_axis": "at right angles to c (towards a neighbouring Ga)", "isotope": "197Au", "quadrupole_coupling_size_MHz": 37.6, "highest_NQR_line_MHz": 18.9}, "Ga": {"Vzz_1e21_V_per_m2": -4.87, "asymmetry": 0.0, "isotope": "69Ga", "quadrupole_coupling_size_MHz": 20.1, "highest_NQR_line_MHz": 10.1}}}, "structure": {"cell": {"a": 4.081, "c": 3.719}, "sites": [["Mn", "2e", 0, 0.5, 0.5], ["Au", "1a", 0, 0, 0], ["Ga", "1c", 0.5, 0.5, 0]], "relaxed_in": "r²SCAN", "starting_structure": "a calculated one from the Alexandria database"}, "ground_state": {"method": "r²SCAN", "program": "dft", "energy_above_hull_meV_per_atom": 25, "magnetic_order": "antiferromagnetic"}, "notes_on_the_results": {"notes": ["At Au, a coarser mesh of k-points changes the gradient by 15%.", "By Löwdin's projections in the DFT code, Au's d orbitals hold 9.59 electrons, and dxy + dx²−y² − (dxz + dyz)/2 − dz² is −0.01, with z along the axis of Vzz. These counts move charge from anions to cations, so they compare only between sites with like neighbours, and to about 0.03 electron. A positive imbalance makes Vzz more positive, but uneven p orbitals, which aren't counted, often outweigh it.", "The gradient at Au is less sure than the known error says. Those of linear gold(I) were 11 to 38% too small, and those of square-planar gold(III) up to 1.9 mm/s off, most of all where the measured one is near zero.", "At Mn and Ga, a coarser mesh of k-points may change the gradient by up to a quarter, or by 0.04 × 10²¹ V/m² where it is small.", "The gradients are those of the magnetic state, whose order, uneven filling of the orbitals or slight distortion can give a site a gradient or an asymmetry that the structure's symmetry forbids. Where it makes a site's atoms differ, the largest is given. Vzz runs from −4.87 to −1.72 at Ga. An NQR line leaves out the hyperfine field of that order, which would split it."]}, "run_times": {"this_property": ["r²SCAN single point with electric field gradients (16 atoms, 792 k-points, spin-polarised): 2.7 min on 16 vCPUs (Intel Xeon).", "r²SCAN single point with electric field gradients on a coarser k-mesh as a check (16 atoms, 350 k-points, spin-polarised): 2.3 min on 4 vCPUs (Intel Xeon).", "r²SCAN single point (16 atoms, 350 k-points, spin-polarised): 20 s on 16 vCPUs (AMD EPYC).", "Together these used 57 vCPU-minutes."]}}